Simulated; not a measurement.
{"formula": "Sr4Mn3O8Cl2", "space_group": "I4/mmm", "property": "electronic permittivity and Born charges", "method": {"name": "HSE06 perturbation theory, with the ions held, on the structure from r²SCAN+U (U = 1.7 eV on Mn), in its magnetic order and averaged over that order's domains", "program": "dft", "known_error": "In our tests of HSE06 on 15 magnetic insulators, beside four in which it gave no value or didn't finish, the electronic permittivity was typically 6% from the measured one, and no crystal's mean error was much over 10%, except in two compounds of Eu, whose values were 20 and 51% too high, but no tested crystal was made of layers or chains."}, "notes": ["The indices and the reflectance, at normal incidence, hold well below the gap and above the vibrations, and the polarisability is by Clausius and Mossotti's relation. A single permittivity is a mean over directions, and the single index and the reflectance follow from the mean electronic permittivity. The principal indices are listed lowest first, and the birefringence is their spread.", "Tensors have x along a and y in the plane of a and b, and a Born tensor is that of the atom at its site's listed position, with a row for each direction of the field. An element's sites are numbered in the structure's order.", "The structure's stability wasn't tested in HSE06.", "The remaining notes are on the crystal's structure and ground state.", "In our tests on oxides, the gap in r²SCAN with a U missed measured ones by 0.5 eV on average, and was about as often too wide as too narrow.", "r²SCAN+U can choose the wrong magnetic order, or give one to a crystal that really has none."], "caution": "Some of these results are doubtful; see the notes after them.", "values": {"electronic_permittivity": 4.7, "refractive_index": 2.17, "principal_refractive_indices": [2.113, 2.194, 2.194], "birefringence": 0.081, "reflectance_below_the_gap": 0.136, "electronic_polarisability_Å3_per_formula_unit": 31.8, "electronic_permittivity_tensor": [[4.82, 0, 0], [0, 4.82, 0], [0, 0, 4.47]], "born_charges_e": [{"site": "Sr1", "mean": 2.67, "tensor": [[2.4, 0, 0], [0, 2.4, 0], [0, 0, 3.21]]}, {"site": "Sr2", "mean": 2.26, "tensor": [[2.57, 0, 0], [0, 2.57, 0], [0, 0, 1.65]]}, {"site": "Mn1", "mean": 5.32, "tensor": [[6.49, 0, 0], [0, 6.49, 0], [0, 0, 2.98]]}, {"site": "Mn2", "mean": 3.82, "tensor": [[4.58, 0, 0], [0, 4.58, 0], [0, 0, 2.31]]}, {"site": "O1", "mean": -2.77, "tensor": [[-1.7, 0, 0], [0, -5.94, 0], [0, 0, -0.67]]}, {"site": "O2", "mean": -1.99, "tensor": [[-1.69, 0, 0], [0, -1.69, 0], [0, 0, -2.58]]}, {"site": "O3", "mean": -2.62, "tensor": [[-1.68, 0, 0], [0, -4.37, 0], [0, 0, -1.81]]}, {"site": "Cl", "mean": -1.42, "tensor": [[-1.24, 0, 0], [0, -1.24, 0], [0, 0, -1.79]]}]}, "structure": {"cell": {"a": 3.834, "c": 32.797}, "sites": [["Sr", "4e", 0, 0, 0.323], ["Sr", "4e", 0, 0, 0.4427], ["Mn", "2a", 0, 0, 0], ["Mn", "4e", 0, 0, 0.1189], ["O", "4c", 0, 0.5, 0], ["O", "4e", 0, 0, 0.0585], ["O", "8g", 0, 0.5, 0.127], ["Cl", "4e", 0, 0, 0.2146]], "relaxed_in": "r²SCAN+U (U = 1.7 eV on Mn)", "starting_structure": "a calculated one from the Materials Project"}, "ground_state": {"method": "r²SCAN+U", "program": "dft", "energy_above_hull_meV_per_atom": 0, "magnetic_order": "antiferromagnetic"}, "notes_on_the_results": {"notes": ["Where the gap without exact exchange is narrow or closed, as it is here, HSE06's electronic permittivity can be far off."]}, "run_times": {"this_property": ["HSE06 single point (34 atoms, 20 k-points, spin-polarised): 13 min on 16 vCPUs (Intel Xeon).", "HSE06 DFPT permittivity and Born charges with their ground state (34 atoms, 20 k-points, further k-points of its own for the field's response, spin-polarised): 18 min on 32 vCPUs (AMD EPYC).", "Together these used 13 vCPU-hours."]}}